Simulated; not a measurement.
{"material": "amorphous SiO₂/largely crystalline HfO₂ with an oxide layer of 75% Ho and 25% Ba", "family": "dipole layers between amorphous silica and largely crystalline hafnia", "design": {"dopant": "Ba", "codopant": "Ho", "share": 75}, "added_cations_1e14_per_cm2": {"Ba": 1.81, "Ho": 5.44}, "method": "Learned potentials made this structure. NEP89 quenched the two films, and PET-MAD relaxed them, and then, with every mass set to 25 u, melted the middle of the stack at 5000 K, held it at 3200 K for 4.5 ps, cooled it to 1400 K in 9 ps and then to 100 K, and relaxed it. r²SCAN in our DFT code at 500 eV (PAW, Γ point, dipole correction) then relaxed it for up to 12 steps, towards 0.12 eV/Å. Atoms tagged 0 stayed where the potentials put them, and those tagged 2 moved as one body. The undoped stacks' and crystalline oxides' values were calculated beforehand in our DFT code, with the same PAW files. A threshold shift is the vacuum step of a blank, which is the same stack with a layer of HfO₂, less this stack's. The learned potential is poor for open 4f shells, so it melted Y in place of Ho, and only the DFT relaxation tells the two apart. There Ho is trivalent, with its 4f electrons held in the core, so their levels are left out of the gap.", "check_against_measurements": "This method missed its check: for six elements, differences between mean shifts were 0.32 V off, where 0.25 was allowed and predicting no change gives 0.44. That supports a large change's direction, and not its size. The other quantities are unchecked. No measured shift was compared for Ba. No measured shift was compared for Ho.", "limits": "There is no silicon channel, gate metal or fixed charge, and the layer was put at the interface by hand. The potentials have no explicit long-range electrostatics. PET-MAD's energies favour large dipoles more than r²SCAN's do, so it probably exaggerates differences between layers. The slab's free faces can set its gap. The melt's height is fixed by an assumed volume for each oxide, which the added thickness mostly repeats.", "note": "This is one small glass. Its step scatters from glass to glass by 0.6 to 1.2 V, depending on the layer, so only the mean of many is a prediction. A state's shares are as our DFT code divides it among the atoms, and another division would give other shares.", "caution": "Some of these results are doubtful; see the notes after them.", "zero_of_the_shifts": "The blank only adds HfO₂ to HfO₂, which should shift nothing, yet its vacuum step lies 0.26 ± 0.05 V from that of the stack with no layer, for an unknown cause. So the zero of these shifts is unsure by about that much, and those from the blank were mostly more negative than the measured ones.", "threshold_shift_of_all_cells_V": {"mean": -0.553, "standard_error": 0.078, "cells": 128, "mean_from_the_stack_with_no_layer": -0.289}, "r2SCAN": {"vacuum_step_hafnia_less_silica_eV": -0.69, "slab_gap_eV": 4.125, "highest_filled_state_shares": {"O": 0.95, "Si": 0.0, "Hf": 0.04, "Ho": 0.0, "Ba": 0.0}, "lowest_empty_state_shares": {"O": 0.61, "Si": 0.05, "Hf": 0.14, "Ho": 0.12, "Ba": 0.09}, "threshold_shift_V": -0.903, "largest_force_left_eV_per_angstrom": 0.087, "dopants": {"Ba": {"effective_coordination_number": 3.73, "oxygen_bond_angstrom": 2.634, "share_of_its_oxygens_on_Si": 0.43, "share_of_its_oxygens_on_Hf": 0.57}, "Ho": {"effective_coordination_number": 5.51, "oxygen_bond_angstrom": 2.232, "share_of_its_oxygens_on_Si": 0.38, "share_of_its_oxygens_on_Hf": 0.62}}, "Si_O_Si_bridges": 43, "oxygens_on_one_Si": 10, "O_O_bonds": 0}, "structure_from_the_learned_potentials": {"cell_angstrom": [10.5, 10.5, 29.0], "elements": "O O O Si O O Si O O Si Si Si O O Si Si O Si O Si O Si Si Si O O Si O Si O O O Si Si O O Si O O Si O O Si O O O O O O O O O O Si O Si Si O O Si O O O O O O O O Si O O O O O O O Hf Hf Hf Hf Hf Hf O Hf O Hf O O O O Hf O Hf O O O Hf O O Hf O O O O O O Hf Hf O O O O Hf Hf O O O O O O O O O O Hf O O O O O Hf Hf Hf Hf O Hf O Hf O O O O O Hf O Ho Ho Ho O Ba O O O O Ho Ho O Ho O O O O Ba", "tags": "1001000010000011101111011111001000101000010000101111001100011000011101012112222121111112122211222211221111112121212121112122212122112222121212211111111111111111111", "positions_angstrom": [[1.313, 10.104, 12.996], [1.394, 6.51, 7.392], [8.62, 4.161, 5.135], [0.633, 6.584, 10.858], [8.257, 10.079, 8.675], [5.277, 7.773, 5.607], [3.845, 8.242, 6.175], [9.301, 0.424, 6.573], [5.261, 8.631, 9.778], [4.896, 7.31, 8.885], [1.675, 0.043, 8.76], [8.517, 4.153, 8.263], [9.757, 8.275, 7.306], [2.667, 0.768, 7.724], [8.488, 10.039, 10.319], [7.191, 2.378, 10.955], [5.948, 2.545, 11.993], [6.628, 7.547, 6.461], [4.456, 6.134, 9.904], [0.98, 9.693, 11.457], [4.207, 1.948, 9.995], [7.364, 7.734, 12.25], [4.367, 3.67, 6.178], [4.954, 9.036, 11.311], [0.908, 7.979, 11.714], [10.103, 5.536, 11.553], [8.587, 5.055, 11.181], [3.119, 4.683, 16.368], [2.022, 5.938, 6.01], [6.277, 7.185, 8.028], [5.555, 10.397, 11.883], [3.202, 4.806, 6.043], [3.911, 0.792, 6.713], [8.727, 9.536, 7.224], [6.57, 2.689, 9.468], [3.847, 7.892, 7.779], [2.423, 3.265, 16.792], [3.892, 2.138, 5.755], [4.679, 3.568, 7.767], [0.535, 7.675, 8.113], [0.061, 2.708, 6.304], [8.268, 3.492, 11.563], [7.195, 4.681, 5.805], [7.486, 8.92, 6.393], [1.434, 8.998, 8.357], [0.747, 5.16, 5.293], [7.902, 0.928, 10.941], [3.81, 9.864, 5.932], [10.469, 7.075, 9.49], [7.661, 6.138, 11.976], [3.41, 8.785, 11.568], [10.017, 10.027, 10.856], [7.202, 4.192, 7.343], [10.064, 4.243, 5.954], [7.79, 8.282, 13.727], [3.546, 5.582, 11.173], [5.148, 2.332, 8.696], [7.341, 6.294, 5.744], [0.371, 0.977, 8.559], [4.347, 2.48, 11.548], [1.927, 10.469, 10.364], [2.702, 7.331, 5.42], [9.688, 4.899, 7.406], [8.979, 2.593, 8.38], [5.714, 4.137, 5.327], [2.019, 5.814, 10.655], [3.92, 4.04, 11.365], [8.338, 5.044, 9.591], [9.943, 1.676, 7.428], [3.632, 6.144, 12.693], [5.21, 1.019, 7.709], [3.568, 1.921, 12.831], [9.914, 0.757, 23.865], [1.337, 6.846, 18.037], [9.84, 9.536, 20.232], [1.165, 3.15, 21.849], [2.917, 4.568, 22.33], [1.165, 1.905, 23.437], [8.171, 7.15, 23.44], [0.822, 8.416, 16.55], [6.417, 4.569, 22.33], [8.104, 2.858, 19.624], [4.601, 9.865, 18.158], [8.085, 8.176, 19.739], [2.688, 10.251, 16.471], [2.761, 0.404, 18.496], [6.496, 4.23, 20.203], [8.176, 8.399, 21.858], [10.198, 10.077, 16.326], [1.166, 5.678, 22.05], [9.918, 9.814, 22.343], [1.168, 8.4, 21.857], [9.881, 0.206, 18.564], [8.134, 4.208, 18.111], [9.921, 8.446, 23.82], [2.916, 8.448, 23.813], [8.166, 1.903, 23.435], [2.914, 3.2, 23.805], [2.44, 7.777, 15.518], [6.567, 5.504, 18.287], [9.915, 3.199, 23.81], [4.666, 0.43, 22.046], [4.225, 7.288, 17.792], [6.21, 1.887, 19.191], [6.42, 9.471, 20.224], [6.49, 5.896, 16.257], [4.693, 8.346, 19.708], [1.078, 2.862, 19.779], [4.668, 5.682, 22.042], [4.079, 9.545, 14.355], [6.414, 3.199, 23.801], [2.816, 4.354, 20.105], [2.914, 9.816, 22.339], [4.103, 8.794, 16.366], [2.921, 6.005, 23.858], [9.817, 1.719, 20.043], [8.168, 0.426, 22.051], [10.008, 4.246, 20.084], [6.248, 6.997, 19.69], [2.917, 9.578, 20.173], [2.916, 0.76, 23.861], [3.008, 7.008, 20.009], [1.164, 0.428, 22.052], [4.664, 3.156, 21.847], [6.416, 9.817, 22.338], [1.131, 9.368, 18.378], [6.418, 6.006, 23.858], [8.218, 9.417, 18.123], [8.172, 3.15, 21.849], [8.169, 5.679, 22.046], [1.211, 8.006, 19.867], [4.623, 3.039, 19.696], [4.665, 1.905, 23.431], [4.669, 7.152, 23.436], [9.917, 6.004, 23.862], [9.918, 4.565, 22.335], [8.131, 6.85, 18.117], [1.168, 7.151, 23.441], [4.759, 4.583, 18.375], [6.419, 8.448, 23.81], [3.525, 2.286, 17.57], [4.667, 8.404, 21.854], [6.414, 0.759, 23.859], [3.01, 5.666, 18.413], [1.742, 2.494, 15.539], [6.207, 10.077, 13.959], [2.594, 0.784, 14.363], [7.842, 7.627, 16.03], [6.947, 1.064, 15.37], [9.37, 1.861, 15.527], [1.364, 3.986, 17.948], [7.908, 8.678, 11.025], [9.954, 7.075, 16.16], [1.019, 1.43, 18.249], [2.684, 7.995, 13.321], [9.951, 5.614, 18.257], [5.747, 7.89, 12.277], [6.637, 0.379, 17.52], [9.938, 7.045, 19.906], [2.968, 1.786, 20.004], [6.094, 9.034, 16.047], [8.499, 1.566, 17.9], [4.922, 4.68, 14.584]]}, "structure_after_r2SCAN": {"cell_angstrom": [10.5, 10.5, 29.0], "elements": "O O O Si O O Si O O Si Si Si O O Si Si O Si O Si O Si Si Si O O Si O Si O O O Si Si O O Si O O Si O O Si O O O O O O O O O O Si O Si Si O O Si O O O O O O O O Si O O O O O O O Hf Hf Hf Hf Hf Hf O Hf O Hf O O O O Hf O Hf O O O Hf O O Hf O O O O O O Hf Hf O O O O Hf Hf O O O O O O O O O O Hf O O O O O Hf Hf Hf Hf O Hf O Hf O O O O O Hf O Ho Ho Ho O Ba O O O O Ho Ho O Ho O O O O Ba", "tags": "1001000010000011101111011111001000101000010000101111001100011000011101012112222121111112122211222211221111112121212121112122212122112222121212211111111111111111111", "positions_angstrom": [[1.212, 10.024, 12.919], [1.394, 6.51, 7.392], [8.62, 4.161, 5.135], [0.576, 6.525, 10.824], [8.257, 10.079, 8.675], [5.277, 7.773, 5.607], [3.845, 8.242, 6.175], [9.301, 0.424, 6.573], [5.28, 8.663, 9.698], [4.896, 7.31, 8.885], [1.675, 0.043, 8.76], [8.517, 4.153, 8.263], [9.757, 8.275, 7.306], [2.667, 0.768, 7.724], [8.435, 10.035, 10.302], [7.144, 2.369, 10.965], [5.894, 2.53, 11.986], [6.628, 7.547, 6.461], [4.425, 6.128, 9.868], [0.919, 9.645, 11.382], [4.175, 1.923, 9.951], [7.253, 7.762, 12.165], [4.367, 3.67, 6.178], [4.812, 9.068, 11.178], [0.819, 7.934, 11.647], [10.022, 5.523, 11.549], [8.501, 5.067, 11.173], [2.715, 4.599, 15.988], [2.022, 5.938, 6.01], [6.277, 7.185, 8.028], [5.3, 10.474, 11.73], [3.202, 4.806, 6.043], [3.911, 0.792, 6.713], [8.727, 9.536, 7.224], [6.562, 2.676, 9.469], [3.847, 7.892, 7.779], [2.01, 3.189, 16.402], [3.892, 2.138, 5.755], [4.679, 3.568, 7.767], [0.535, 7.675, 8.113], [0.061, 2.708, 6.304], [8.19, 3.508, 11.575], [7.195, 4.681, 5.805], [7.486, 8.92, 6.393], [1.434, 8.998, 8.357], [0.747, 5.16, 5.293], [7.86, 0.915, 10.983], [3.81, 9.864, 5.932], [10.44, 7.017, 9.447], [7.547, 6.162, 11.91], [3.282, 8.665, 11.307], [9.968, 9.997, 10.793], [7.202, 4.192, 7.343], [10.064, 4.243, 5.954], [7.676, 8.351, 13.609], [3.523, 5.535, 11.117], [5.148, 2.332, 8.696], [7.341, 6.294, 5.744], [0.371, 0.977, 8.559], [4.302, 2.428, 11.509], [1.882, 10.499, 10.363], [2.702, 7.331, 5.42], [9.688, 4.899, 7.406], [8.979, 2.593, 8.38], [5.714, 4.137, 5.327], [1.965, 5.748, 10.66], [3.899, 3.996, 11.283], [8.297, 5.036, 9.581], [9.943, 1.676, 7.428], [3.665, 6.105, 12.62], [5.21, 1.019, 7.709], [3.497, 1.938, 12.799], [9.585, 0.65, 23.464], [1.042, 6.721, 17.664], [9.493, 9.423, 19.835], [0.835, 3.043, 21.448], [2.588, 4.46, 21.929], [0.835, 1.797, 23.036], [7.841, 7.042, 23.039], [0.523, 8.311, 16.177], [6.087, 4.461, 21.929], [7.794, 2.755, 19.233], [4.278, 9.784, 17.812], [7.782, 8.057, 19.369], [2.364, 10.123, 16.134], [2.42, 0.299, 18.128], [6.173, 4.133, 19.799], [7.847, 8.291, 21.457], [9.865, 9.958, 15.973], [0.837, 5.57, 21.649], [9.588, 9.706, 21.942], [0.839, 8.292, 21.456], [9.556, 0.075, 18.174], [7.83, 4.086, 17.702], [9.591, 8.338, 23.418], [2.587, 8.34, 23.412], [7.836, 1.795, 23.034], [2.585, 3.093, 23.404], [2.193, 7.669, 15.235], [6.269, 5.398, 17.924], [9.586, 3.091, 23.409], [4.336, 0.322, 21.645], [3.956, 7.177, 17.444], [5.87, 1.794, 18.812], [6.112, 9.381, 19.807], [6.228, 5.858, 15.919], [4.387, 8.24, 19.341], [0.728, 2.744, 19.391], [4.338, 5.574, 21.641], [3.873, 9.482, 14.098], [6.084, 3.091, 23.4], [2.502, 4.257, 19.686], [2.585, 9.708, 21.938], [3.844, 8.7, 16.073], [2.592, 5.897, 23.457], [9.497, 1.603, 19.666], [7.839, 0.318, 21.65], [9.663, 4.135, 19.693], [5.93, 6.891, 19.326], [2.582, 9.468, 19.785], [2.586, 0.652, 23.46], [2.713, 6.894, 19.634], [0.834, 0.32, 21.651], [4.334, 3.048, 21.446], [6.086, 9.709, 21.938], [0.805, 9.246, 18.001], [6.088, 5.898, 23.456], [7.897, 9.258, 17.706], [7.842, 3.043, 21.448], [7.839, 5.571, 21.645], [0.919, 7.878, 19.48], [4.307, 2.955, 19.309], [4.335, 1.798, 23.03], [4.34, 7.044, 23.036], [9.587, 5.896, 23.462], [9.588, 4.458, 21.934], [7.845, 6.705, 17.806], [0.838, 7.043, 23.04], [4.458, 4.457, 17.927], [6.089, 8.34, 23.409], [3.134, 2.181, 17.1], [4.338, 8.296, 21.453], [6.084, 0.651, 23.458], [2.713, 5.563, 18.022], [1.292, 2.415, 15.174], [5.986, 10.041, 13.781], [2.395, 0.754, 14.205], [7.586, 7.607, 15.809], [6.573, 1.052, 15.15], [9.075, 1.816, 15.205], [0.967, 3.864, 17.567], [7.836, 8.668, 10.943], [9.662, 6.958, 15.843], [0.678, 1.305, 17.871], [2.613, 7.909, 13.128], [9.653, 5.504, 17.886], [5.642, 7.989, 12.186], [6.32, 0.27, 17.228], [9.649, 6.927, 19.525], [2.653, 1.702, 19.586], [5.83, 8.969, 15.771], [8.166, 1.435, 17.557], [4.724, 4.414, 14.426]]}, "notes_on_the_results": {"known_limit": "Where our DFT code holds a lanthanide's 4f shell in the core, it uses pslibrary's PAW files with an added f projector. That projector was set by agreement with VASP, so a repeat in VASP isn't wholly independent. "}, "run_times": ["melt and quench of 2 cells with the learned potential PET-MAD, 64 runs (163 atoms): 2,783 to 5,676 s each on 4 vCPUs (AMD EPYC, Intel Xeon).", "r²SCAN relaxation in our DFT code, 128 runs (163 atoms): 131 to 1,271 s each on 16 vCPUs (AMD EPYC, Intel Xeon).", "HSE06 single point in our DFT code, 4 runs (163 atoms): 660 to 1,453 s each on 16 vCPUs (Intel Xeon)."]}